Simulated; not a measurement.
{"formula": "C22H24Cd2N10O12S2", "space_group": "P-1", "property": "spin–orbit splittings at the band edges", "method": {"name": "r²SCAN with spin–orbit coupling", "program": "dft", "known_error": "In our tests on 11 semiconductors with no atom heavier than tellurium, r²SCAN's split-off energies were typically 5% under the measured ones (in Carrier and Wei, arXiv:cond-mat/0403409), while its gaps are usually too narrow, and its spin splittings have had only one test against measurement (Sakano et al., arXiv:1205.3005)."}, "notes": ["The bands, and so the gap, were made self-consistent with spin–orbit coupling, with no atom moved.", "The crystal has an inversion, which with time reversal keeps every level twofold, so no band's spins are split.", "Coordinates of k are in the reciprocal axes of the conventional cell.", "The remaining notes are on the crystal's structure and ground state.", "The gap in r²SCAN+rVV10 is typically 20 to 30% too narrow, by our tests."], "values": {"r²SCAN_gap_without_the_coupling_eV": 3.28, "r²SCAN_gap_with_the_coupling_eV": 3.28, "valence_top_at": "zone-boundary point k = (0, 0.5, 0)", "conduction_bottom_at": "zone-boundary point k = (0.5, 0, 0)", "valence_spin_splitting_meV": 0, "valence_spin_splitting_coefficient_α_eV_Å": 0, "conduction_spin_splitting_meV": 0, "conduction_spin_splitting_coefficient_α_eV_Å": 0}, "structure": {"cell": {"a": 8.754, "b": 9.49, "c": 9.756, "alpha": 74.52, "beta": 79.7, "gamma": 76.89}, "sites": [["Cd", "2i", 0.0638, 0.1218, 0.1173], ["C", "2i", 0.1622, 0.5868, 0.5465], ["C", "2i", 0.19, 0.0533, 0.428], ["C", "2i", 0.2149, 0.4081, 0.1599], ["C", "2i", 0.2453, 0.2771, 0.2856], ["C", "2i", 0.2827, 0.0534, 0.5288], ["C", "2i", 0.3024, 0.63, 0.4584], ["C", "2i", 0.3438, 0.2834, 0.3805], ["C", "2i", 0.3615, 0.171, 0.5041], ["C", "2i", 0.3567, 0.3054, 0.9112], ["C", "2i", 0.4121, 0.9032, 0.0807], ["C", "2i", 0.4283, 0.1443, 0.9634], ["O", "2i", 0.0653, 0.2859, 0.7361], ["O", "2i", 0.0755, 0.8722, 0.2727], ["O", "2i", 0.0984, 0.0627, 0.8751], ["O", "2i", 0.1709, 0.7454, 1.0052], ["O", "2i", 0.1892, 0.7679, 0.7763], ["O", "2i", 0.3925, 0.656, 0.8904], ["N", "2i", 0.0296, 0.1624, 0.778], ["N", "2i", 0.1704, 0.1628, 0.3092], ["N", "2i", 0.2539, 0.7218, 0.8911], ["N", "2i", 0.3423, 0.0456, 0.0443], ["N", "2i", 0.4155, 0.6624, 0.3875], ["H", "2i", 0.0601, 0.6392, 0.4888], ["H", "2i", 0.1122, 0.4887, 0.1913], ["H", "2i", 0.1298, 0.9618, 0.4408], ["H", "2i", 0.1468, 0.6225, 0.6465], ["H", "2i", 0.174, 0.4661, 0.5705], ["H", "2i", 0.2935, 0.9616, 0.6225], ["H", "2i", 0.3147, 0.4659, 0.1293], ["H", "2i", 0.3403, 0.825, 0.1465], ["H", "2i", 0.3382, 0.3245, 0.7993], ["H", "2i", 0.4065, 0.375, 0.3565], ["H", "2i", 0.4375, 0.1759, 0.5783], ["H", "2i", 0.4391, 0.3755, 0.9129], ["S", "2i", 0.1668, 0.3769, 0.9986]], "relaxed_in": "r²SCAN+rVV10", "starting_structure": "a measured one from the Crystallography Open Database"}, "ground_state": {"method": "r²SCAN+rVV10", "program": "dft", "energy_above_hull_meV_per_atom": 447, "magnetic_order": "none"}, "notes_on_the_results": {"notes": ["Without the coupling, neither edge is a threefold level that lies clear of the other bands, so no split-off energy is given.", "The remaining notes are on the crystal's structure and ground state.", "Its volume ends 6% smaller than in the measured structure from which it began. The calculation leaves out thermal and zero-point expansion."]}, "run_times": {"this_property": ["r²SCAN single point, 2 runs (72 atoms): 11 s (12 k-points) and 33 s (60 k-points) on 16 vCPUs (AMD EPYC).", "r²SCAN single point with band energies, 2 runs (72 atoms, 12 k-points): 26 s (bands at 30 k-points) and 38 s (bands at 70 k-points) on 16 vCPUs (AMD EPYC).", "r²SCAN+SOC single point with band energies (72 atoms, 12 k-points, with a search for the band edges over many further k-points): 45 s on 16 vCPUs (AMD EPYC).", "Together these used 41 vCPU-minutes."]}}